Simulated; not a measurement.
{"property": "how strain changes a hop's barrier", "host": "fcc Ag", "formula": "Ag", "defect": "an interstitial O", "symbol": "O_i", "method": "Plane-wave PAW DFT, in a supercell of 108 sites with 4×4×4 k-points, Methfessel–Paxton smearing of 0.2 eV and the defect's own symmetry, at 0 K and without vibrations, dispersion or spin–orbit coupling. The starts are the lowest form and the highest saddle of the lowest path for long-range travel that a search with elastic bands had found in r²SCAN, without strain and with an older build. PBEsol relaxed the atoms to 0.005 eV/Å without strain, and to 0.01 at each strain of the series. The saddle, to twice those forces, came from a minimum-mode search on 2×2×2 k-points that tested its curvature and order once but not its ends, and was mostly followed by relaxations across that mode and our own Newton steps along it. r²SCAN and RPBE each moved the atoms again, without strain. Each method has its own lattice and elastic constants, and its cutoff's middle is 510 eV in PBEsol, 570 eV in r²SCAN and 510 eV in RPBE. Each relaxed cell was searched for lower electronic states of that symmetry. A strained one starts from the unstrained structure and magnetic order, so another form may come lower under strain. Dipoles come from the stress less the perfect supercell's, averaged over the defect's own symmetry.", "known_error": "This kind missed its check against measurements. The main methods missed five measured migration volumes, all small and four of them in metals, by 93% of their mean size on average, and one in its sign. PBEsol came within 15% on average of ten activation volumes of diffusion in Cu, Ag, Au and Al, but those are mostly the vacancy's formation. Five interstitials' anisotropies at rest in bcc metals came within 4% on average, though four were measured only as one range. No compound or saddle's anisotropy was checked. The k-mesh suits the barrier and the migration volume, in which its error mostly cancels, but is coarse for each state's own relaxation volume and dipole. ", "definitions": "Strain and stress are positive in tension. The conventional cell's a lies along x and its b in the plane of x and y, and tensors are listed as xx, yy, zz, yz, xz and xy. The elastic dipole is minus the formation energy's slope in the strain, with the atoms' chemical potentials fixed. The relaxation volume is that energy's slope in the pressure, where 1 Å³ is 6.24 meV/GPa. It's the crystal's change of volume at a fixed number of sites. An atom's listed neighbours are only its nearest, and may leave out bonds that are over about a tenth longer. The barrier is the saddle's energy over the lowest form's, which needn't lie beside it, and leaves out the defect's formation. The migration dipole is the saddle's less the mean over the lowest form's orientations, and a positive migration volume means that pressure raises the barrier. Under biaxial strain the crystal is a film on the named plane with a free face, and under uniaxial stress a bar along the named direction with free sides, both by linear elasticity. Slopes are for the printed orientation under each equivalent plane or direction. The series takes at each sign the one that lowers the energy most, as if the defect could turn, and does so for the form and the saddle separately, so it gives the easiest copy of this hop, which needn't be enough for long-range travel. The barrier's slopes hold only while a strain splits the lowest form's orientations by less than kT.", "notes": ["In this host even 6×6×6 k-points leave a solute's relaxation volume somewhat uncertain. ", "In r²SCAN the program doubted the state or energy of the lowest form (carriers_across_gap).", "In RPBE the program doubted the state or energy of the lowest form (carriers_across_gap)."], "host_crystal": {"space_group": "Fm-3m", "a_b_c_Å": {"PBEsol": [4.054, 4.054, 4.054], "r²SCAN": [4.105, 4.105, 4.105], "RPBE": [4.211, 4.211, 4.211]}, "volume_per_atom_Å3": {"PBEsol": 16.65, "r²SCAN": 17.29, "RPBE": 18.67}, "bulk_modulus_GPa": {"PBEsol": 119, "r²SCAN": 103, "RPBE": 74}, "elastic_constants_in_PBEsol_GPa": {"C11": 144, "C12": 106, "C44": 53}}, "lowest_form": {"structure_in_PBEsol": {"point_group_within_0.04_Å": "m-3m", "in_words": "One O lies between the sites, with 6 Ag at 2.21 Å.", "nearest_atoms_Å": ["O 0.00 0.00 0.00", "Ag -2.21 0.00 0.00", "Ag 2.21 0.00 0.00", "Ag 0.00 -2.21 0.00", "Ag 0.00 2.21 0.00", "Ag 0.00 0.00 -2.21", "Ag 0.00 0.00 2.21"]}, "Bader_charges_and_volumes_in_PBEsol": "O -0.97 e and 9.1 Å³", "elastic_dipole_eV": {"PBEsol": [9.5, 9.5, 9.5, 0.0, 0.0, 0.0], "r²SCAN": [8.6, 8.6, 8.6, 0.0, 0.0, 0.0], "RPBE": [7.2, 7.2, 7.2, 0.0, 0.0, 0.0]}, "relaxation_volume_Å3": {"PBEsol": 12.8, "r²SCAN": 13.4, "RPBE": 15.6}}, "saddle": {"structure_in_PBEsol": {"point_group_within_0.04_Å": "3m", "in_words": "One O lies between the sites, with 3 Ag at 2.08 Å and 1 Ag at 2.35 Å. The host's other largest moves are Ag by 0.42 Å, Ag by 0.42 Å and Ag by 0.42 Å.", "nearest_atoms_Å": ["O 0.00 0.00 0.00", "Ag 1.72 -0.82 0.82", "Ag -0.82 1.72 0.82", "Ag -0.82 -0.82 -1.72", "Ag 1.36 1.36 -1.36"]}, "Bader_charges_and_volumes_in_PBEsol": "O -0.93 e and 9.8 Å³", "elastic_dipole_eV": {"PBEsol": [11.3, 11.3, 11.3, 2.8, 2.8, -2.8], "r²SCAN": [10.4, 10.4, 10.4, 2.7, 2.7, -2.7], "RPBE": [8.6, 8.6, 8.6, 2.2, 2.2, -2.2]}, "relaxation_volume_Å3": {"PBEsol": 15.3, "r²SCAN": 16.1, "RPBE": 18.8}}, "hop": {"largest_moves_between_its_ends": "O by (1.0, 1.0, -1.0) Å", "barrier_eV": {"PBEsol": 0.5, "r²SCAN": 0.51, "RPBE": 0.38}, "migration_dipole_eV": {"PBEsol": [1.8, 1.8, 1.8, 2.8, 2.8, -2.8], "r²SCAN": [1.8, 1.8, 1.8, 2.7, 2.7, -2.7], "RPBE": [1.5, 1.5, 1.5, 2.2, 2.2, -2.2]}, "migration_volume_Å3": {"PBEsol": 2.5, "r²SCAN": 2.8, "RPBE": 3.2}, "slopes_of_the_barrier": {"meV_per_%_of_biaxial_strain": {"(1 1 1), (1 -1 -1), (1 -1 1)": {"PBEsol": 15, "r²SCAN": 14, "RPBE": 10}, "(1 1 -1)": {"PBEsol": -126, "r²SCAN": -121, "RPBE": -100}}, "meV_per_%_of_strain_under_uniaxial_stress": {"[1 0 0], [0 1 0], [0 0 1]": {"PBEsol": -3, "r²SCAN": -3, "RPBE": -2}}}, "classical_rates_with_an_assumed_prefactor_of_1e13_per_s": {"at_400_°C": {"log10_of_hops_per_s": {"PBEsol": 9.2, "r²SCAN": 9.2, "RPBE": 10.2}, "factor_at_1_GPa_of_pressure": {"PBEsol": 0.77, "r²SCAN": 0.74, "RPBE": 0.71}, "range_of_the_methods_in_decades": 1.0}}}, "agreement_of_the_methods": "Each of the defect's volumes and slopes has 3 methods. Of the 5 that aren't close to zero, they agree on every sign, and their range is a median 21% of the largest size.", "series_in_PBEsol": {"hydrostatic_pressure": {"volume_change_%": [-1.5, 0.0, 1.5], "pressure_GPa": [1.87, 0.0, -1.7], "lowest_form": {"mean_distance_from_O_to_its_6_nearest_Ag_Å": [2.204, 2.215, 2.226]}, "saddle": {"mean_distance_from_O_to_its_3_nearest_Ag_Å": [2.064, 2.075, 2.083]}, "barrier_eV": [0.529, 0.501, 0.474]}, "biaxial_strain_on_(1 1 1)_unless_another_is_named": {"strain_%": [-2.0, -1.0, 0.0, 1.0, 2.0], "stress_GPa": [-4.72, -2.18, 0.0, 1.84, 3.35], "volume_change_per_unit_strain": 1.12, "lowest_form": {"mean_distance_from_O_to_its_6_nearest_Ag_Å": [2.202, 2.208, 2.215, 2.224, 2.234]}, "saddle": {"plane": ["(1 1 1)", "(1 1 1)", null, "(1 1 -1)", "(1 1 -1)"], "mean_distance_from_O_to_its_3_nearest_Ag_Å": [2.071, 2.071, 2.075, 2.09, 2.103]}, "barrier_eV": [0.442, 0.479, 0.501, 0.381, 0.275]}, "uniaxial_stress_along_[1 0 0]_unless_another_is_named": {"strain_%": [-1.0, 0.0, 1.0], "stress_GPa": [-0.51, 0.0, 0.57], "volume_change_per_unit_strain": 0.15, "lowest_form": {"mean_distance_from_O_to_its_6_nearest_Ag_Å": [2.214, 2.215, 2.216]}, "saddle": {"mean_distance_from_O_to_its_3_nearest_Ag_Å": [2.074, 2.075, 2.076]}, "barrier_eV": [0.502, 0.501, 0.497]}}, "run_times": ["PBEsol relaxation and search for lower states of the perfect supercell, in the DFT code (108 atoms): 93 s on 16 vCPUs (AMD EPYC).", "PBEsol relaxation and search for lower states, in the DFT code (109 atoms): 189 s on 16 vCPUs (AMD EPYC).", "PBEsol relaxations and searches for lower states under strain of the perfect supercell, in the DFT code, 4 runs (108 atoms): 213 to 642 s each on 16 vCPUs (AMD EPYC).", "PBEsol relaxations and searches for lower states under strain, in the DFT code, 3 runs (109 atoms): 490 to 1,239 s each on 16 vCPUs (AMD EPYC, Intel Xeon).", "PBEsol saddle search, in the DFT code (109 atoms): 686 s on 16 vCPUs (AMD EPYC).", "PBEsol saddle search and search for lower states, in the DFT code, in which at least one calculation stopped for want of memory (109 atoms): 1,073 s on 16 vCPUs (Intel Xeon).", "PBEsol saddle search and search for lower states, in the DFT code (109 atoms): 601 s on 32 vCPUs (AMD EPYC).", "PBEsol saddle searches and searches for lower states under strain, in the DFT code, in which at least one calculation stopped for want of memory, 3 runs (109 atoms): 359 to 717 s each on 16 vCPUs (AMD EPYC, Intel Xeon).", "PBEsol saddle searches and searches for lower states under strain, in the DFT code, 3 runs (109 atoms): 662 to 3,245 s each on 32 vCPUs (Intel Xeon).", "PBEsol saddle searches and searches for lower states under strain, in the DFT code, in which at least one calculation stopped for want of memory, 2 runs (109 atoms): 526 to 529 s each on 32 vCPUs (AMD EPYC).", "r²SCAN relaxation and search for lower states of the perfect supercell, in the DFT code (108 atoms): 361 s on 16 vCPUs (Intel Xeon).", "r²SCAN relaxation and search for lower states, in the DFT code (109 atoms): 823 s on 16 vCPUs (Intel Xeon).", "r²SCAN saddle search and search for lower states, in the DFT code, in which at least one calculation stopped for want of memory (109 atoms): 936 s on 16 vCPUs (AMD EPYC).", "r²SCAN saddle search and search for lower states, in the DFT code (109 atoms): 984 s on 32 vCPUs (AMD EPYC 9755).", "RPBE relaxation and search for lower states of the perfect supercell, in the DFT code (108 atoms): 115 s on 16 vCPUs (Intel Xeon).", "RPBE relaxation and search for lower states, in the DFT code (109 atoms): 231 s on 16 vCPUs (Intel Xeon).", "RPBE saddle search and search for lower states, in the DFT code, in which at least one calculation stopped for want of memory (109 atoms): 1,116 s on 16 vCPUs (Intel Xeon).", "RPBE saddle search and search for lower states, in the DFT code (109 atoms): 785 s on 32 vCPUs (AMD EPYC 9755)."]}